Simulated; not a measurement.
{"formula": "Ta3N5", "space_group": "Cmcm", "property": "relaxed structure and ground state", "method": {"name": "PBE0", "program": "dft", "in_general": "The crystal is relaxed with density functional theory in a plane-wave PAW code, using PBE0, a hybrid functional with a quarter of exact exchange, with spin. DFT starts from a learned potential's guess (PET-MAD or PET-OMat) where that lies near the starting structure, and from the starting structure too where the guess goes far. A few collinear magnetic orders are tried wherever a moment survives, and the relaxation keeps the starting symmetry unless such an order lowers it. All this is at 0 K, for perfectly ordered crystals, without zero-point energy, spin–orbit coupling, a Hubbard U or long-range dispersion forces. Here r²SCAN relaxes each crystal first and searches its magnetic orders. PBE0 then relaxes it again on a coarser k-mesh, and its energy is corrected to the usual mesh by the change that r²SCAN shows between the two. In HSE06, where we tested it, that leaves an error of about 2 meV per atom in an insulator, and up to 20 in a metal. Where both functionals give a crystal no moments and a gap of over 0.15 eV, and r²SCAN shows that the coarser mesh displaces its structure, that is corrected in the same way."}, "values": {"volume_Å3_per_atom": 12.72, "density_g_per_cm3": 10.0, "formation_energy_eV_per_atom": -1.164, "band_gap_eV": 2.96, "least_direct_gap_eV": 3.16, "magnetic_order": "none"}, "structure": {"cell": {"a": 3.867, "b": 10.246, "c": 10.277}, "sites": [["Ta", "4c", 0, 0.1965, 0.25], ["Ta", "8f", 0, 0.1336, 0.5598], ["N", "4c", 0, 0.7631, 0.25], ["N", "8f", 0, 0.0469, 0.1184], ["N", "8f", 0, 0.3072, 0.0742]], "relaxed_in": "PBE0", "starting_structure": "a measured one from the Crystallography Open Database", "before_relaxation": {"space_group": "Cmcm", "cell": {"a": 3.886, "b": 10.212, "c": 10.262}, "sites": [["Ta", "4c", 0, 0.1971, 0.25], ["Ta", "8f", 0, 0.1346, 0.5591], ["N", "4c", 0, 0.7632, 0.25], ["N", "8f", 0, 0.047, 0.1195], ["N", "8f", 0, 0.3086, 0.0738]]}}, "measured": ["Measured at 16 K: a = 3.886 Å, b = 10.212 Å and c = 10.262 Å (Acta Crystallographica C 47, 2291, 1991; COD 1005006). The relaxed volume is the same. In the measured cell, the relaxed fractional coordinates put every atom within 0.02 Å of its measured place."], "notes_on_the_results": {"notes": ["Relaxed Ta₃N₅: space group Cmcm, 16 atoms in the primitive cell, 12.72 Å³ per atom, 10.00 g/cm³", "Neighbours: Ta1 has 6 N (2 at 2.04, 2 at 2.05 and 2 at 2.13 Å) and 6 Ta at 3.25 Å. Ta2 has 6 N at 1.94 to 2.25 Å and 6 Ta (1 at 3.00, 3 at 3.25 and 2 at 3.31 Å). N1 has 4 Ta (2 at 2.05 and 2 at 2.22 Å). N2 has 3 Ta (1 at 1.94 and 2 at 2.04 Å). N3 has 4 Ta (2 at 2.03, 1 at 2.13 and 1 at 2.25 Å).", "Formation energy: −1.164 eV per atom, from bcc Ta (space group Im-3m) and N₂ molecules.", "Magnetism: no moments.", "r²SCAN had relaxed the crystal to 12.78 Å³ per atom.", "Band gap (PBE0): 2.96 eV, indirect, from a point near k = (0.29, 0, 0) to the zone-boundary point k = (0, 1, 0). The least direct gap is 3.16 eV, at a point near k = (0, 0.5, 0). On this structure r²SCAN's gap is 1.60 eV, and its least direct gap is 1.84 eV. Here k is in the reciprocal axes of the conventional cell."]}, "run_times": {"this_calculation": ["r²SCAN single point, 4 runs (16 atoms): from 6 s (24 k-points) to 12 s (180 k-points) on 4 vCPUs (Intel Xeon), summing to 38 s.", "r²SCAN relaxation (16 atoms, 48 k-points, 7 steps): 10 s on 4 vCPUs (AMD EPYC 9R45).", "PBE0 relaxation (16 atoms, 24 k-points, 6 steps): 60 s on 16 vCPUs (AMD EPYC).", "r²SCAN single point with band energies (16 atoms, 48 k-points, bands at 82 k-points): 6 s on 16 vCPUs (Intel Xeon).", "r²SCAN single point with band energies, 2 runs (16 atoms, 48 k-points): 7 s (bands at 7 k-points) and 10 s (bands at 19 k-points) on 4 vCPUs (Intel Xeon).", "PBE0 single point with band energies (16 atoms, 81 k-points, bands at 7 k-points): 34 s on 16 vCPUs (Intel Xeon).", "Together these used 31 vCPU-minutes."]}}